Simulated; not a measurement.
{"formula": "MnPt14Cu", "space_group": "P4/mmm", "property": "Bader charges", "method": {"name": "r²SCAN, with Bader's analysis of the density", "program": "our DFT code", "known_error": "In our tests on over 100 crystals, our DFT code's and VASP's mean charges of an element differed by 0.01 e in the median, and by about 0.3 e at most, in perchlorates, where our DFT code's match a calculation with all the electrons."}, "notes": ["Sites are numbered by element in the order of the structure's list, and are given only where an element's atoms differ by 0.05 e or more.", "A Bader charge is not an oxidation state: in a salt it's usually smaller, and in an alloy it also counts how the atoms share the space.", "Our own script averages the atoms' charges, and gives any maximum of the density on a bond between two like atoms of a non-metal or metalloid to those atoms.", "Electrons between the atoms, as in an electride, count as an atom's unless the density has a maximum there.", "The values leave out spin–orbit coupling.", "The remaining notes are on the crystal's structure and ground state.", "r²SCAN can give a metal moments that are too large, or that the real one lacks, and can choose the wrong order."], "structure": {"cell": {"a": 5.525, "c": 7.858}, "sites": [["Mn", "1a", 0, 0, 0], ["Pt", "1b", 0, 0, 0.5], ["Pt", "1d", 0.5, 0.5, 0.5], ["Pt", "2e", 0, 0.5, 0.5], ["Pt", "2f", 0, 0.5, 0], ["Pt", "8r", 0.2505, 0.2505, 0.2432], ["Cu", "1c", 0.5, 0.5, 0]], "relaxed_in": "r²SCAN", "starting_structure": "a calculated one from the Alexandria database"}, "values": {"mean_charges_e": {"Mn": 1.13, "Pt": -0.12, "Cu": 0.5}, "charges_of_unlike_sites_e": {"Pt1": 0.0, "Pt2": -0.02, "Pt3": -0.05, "Pt4": -0.2, "Pt5": -0.14}, "mean_basin_volumes_Å3": {"Mn": 9.3, "Pt": 15.8, "Cu": 9.9}}, "ground_state": {"method": "r²SCAN", "program": "our DFT code", "energy_above_hull_meV_per_atom": 17, "magnetic_order": "antiferromagnetic"}, "run_times": {"this_property": ["Our DFT code, r²SCAN single point with Bader charges (32 atoms, 432 k-points, spin-polarised): 85 s on 16 vCPUs (AMD EPYC)."]}}